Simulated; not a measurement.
{"formula": "CoRh2TiO6", "space_group": "R3", "property": "orbital make-up of the electronic states", "method": {"name": "r²SCAN+U (U = 2.3 eV on Co and 1.4 eV on Ti), with Löwdin's projections of the states", "program": "our DFT code", "known_error": "In our tests on eleven compounds of Cr to Ni, VASP's U, which acts on other orbitals than our DFT code's, gave the d states 1 to 9 points more of the valence edge, in one made the lowest empty state another band's, and moved the d states' centre up by up to 0.4 eV and the anion's p down by up to 0.6 in the five where those were compared, while another choice of orbitals often changes a share by 10 to 60% of itself."}, "notes": ["Our DFT code projects the states on free atoms' orbitals, made orthogonal by Löwdin's method, and our own script averages over energy, so counts and shares are approximate.", "A shell's centre is the mean energy of the middle 80% of its filled states, over all its element's atoms, and its marks are the means around their 10% and 90% points. Its count includes its share of the bonds, so a formally empty shell has one too.", "What a shell has below the lowest energy that is counted, as in the 2s bands of N, O and F, is left out, so its count can be short.", "Energies are from the valence-band top, and states are counted down to −12 eV. A shell may have gaps between its marks, so its centre is a mean and needn't be a level. Weight in a distant band can pull a mark far out, and the centre too.", "The U lowers the filled states of the shell that it acts on and raises the empty ones, so these figures depend on its size.", "The shares of the highest filled and the lowest empty state are means over any states that are degenerate with them. Those within 0.3 eV can differ, since a flatter band nearby can outweigh that state.", "The rest of the states lies in shells that aren't named, such as most elements' outer s, or in no orbital, as between the atoms. Most metals' empty p shells aren't projected on, so their neighbours' counts and shares take in part of that weight.", "The remaining notes are on the crystal's structure and ground state.", "In our tests on oxides, the gap in r²SCAN with a U missed measured ones by 0.5 eV on average, and was about as often too wide as too narrow.", "r²SCAN+U can choose the wrong magnetic order, or give one to a crystal that really has none."], "caution": "The crystal's structure or ground state is in some doubt; see the notes after the results.", "values": {"filled_shells": {"Co 3d": {"electrons_per_atom": 7.2, "centre_eV": -3.13, "lower_mark_eV": -6.1, "upper_mark_eV": -0.9}, "Rh 4d": {"electrons_per_atom": 7.3, "centre_eV": -2.49, "lower_mark_eV": -6.5, "upper_mark_eV": -0.3}, "Ti 3d": {"electrons_per_atom": 1.9, "centre_eV": -4.55, "lower_mark_eV": -6.7, "upper_mark_eV": -0.9}, "O 2p": {"electrons_per_atom": 4.9, "centre_eV": -4.49, "lower_mark_eV": -6.7, "upper_mark_eV": -1.5}}, "shares_within_0.3_eV_of_the_valence_band_top_percent": {"Rh 4d": 57, "O 2p": 31, "Co 3d": 7, "Ti 3d": 2, "the rest": 2}, "shares_within_0.3_eV_of_the_conduction_band_bottom_percent": {"Rh 4d": 52, "O 2p": 20, "Ti 3d": 20, "Co 3d": 1, "the rest": 8}, "shares_of_the_highest_filled_state_percent": {"Rh 4d": 50, "O 2p": 40, "Co 3d": 7, "Ti 3d": 1, "the rest": 2}, "shares_of_the_lowest_empty_state_percent": {"Rh 4d": 57, "O 2p": 17, "Ti 3d": 16, "Co 3d": 2, "the rest": 9}, "other_spins_edge_below_the_valence_band_top_eV": 0.06, "other_spins_edge_above_the_conduction_band_bottom_eV": 0.03, "top_and_bottom_have_opposite_spins": true}, "structure": {"cell": {"a": 5.098, "c": 13.91}, "sites": [["Co", "3a", 0, 0, 0], ["Rh", "3a", 0, 0, 0.2023], ["Rh", "3a", 0, 0, 0.7016], ["Ti", "3a", 0, 0, 0.5033], ["O", "9b", 0.0015, 0.7025, 0.605], ["O", "9b", 0.007, 0.3223, 0.1105]], "relaxed_in": "r²SCAN+U (U = 2.3 eV on Co and 1.4 eV on Ti)", "starting_structure": "a calculated one from the Alexandria database"}, "ground_state": {"method": "r²SCAN+U", "program": "our DFT code", "energy_above_hull_meV_per_atom": 33, "magnetic_order": "ferromagnetic", "kind_of_order_is_decided_in_this_method": false}, "notes_on_the_results": {"notes": ["The remaining notes are on the crystal's structure and ground state.", "The magnetic order is undecided, since the lowest states are too close to rank with confidence.", "The gap depends on the order: in r²SCAN+U and on the same k-points, another state, with opposed spins and no net moment, has a gap that is 0.09 eV wider.", "The electrons with a U may settle in several states, and this is the lowest that a search found in this cell."]}, "run_times": {"this_property": ["Our DFT code, r²SCAN+U single point with density of states (10 atoms, 6×6×6 k-mesh, 13×13×13 k-mesh for the density of states, spin-polarised): 46 s on 16 vCPUs (AMD EPYC)."]}}